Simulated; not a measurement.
{"formula": "ZrFeRhAl", "space_group": "F-43m", "property": "electronic permittivity and Born charges", "method": {"name": "HSE06 perturbation theory, with the ions held, on the structure from r²SCAN, in its magnetic order and averaged over that order's domains", "program": "dft", "known_error": "In our tests of HSE06 on 15 magnetic insulators, beside four in which it gave no value or didn't finish, the electronic permittivity was typically 6% from the measured one, and no crystal's mean error was much over 10%, except in two compounds of Eu, whose values were 20 and 51% too high."}, "notes": ["The indices and the reflectance, at normal incidence, hold well below the gap and above the vibrations, and the polarisability is by Clausius and Mossotti's relation.", "The structure's stability wasn't tested in HSE06.", "The remaining notes are on the crystal's structure and ground state.", "r²SCAN puts the magnetic metals Cr, Fe and Co too low in energy beside many of their compounds, so one that has been made can seem unstable, most of all where that element is among its competing phases.", "r²SCAN can choose the wrong magnetic order, or give one to a crystal that really has none."], "caution": "Some of these results are doubtful; see the notes after them.", "structure": {"cell": {"a": 6.178}, "sites": [["Zr", "4a", 0, 0, 0], ["Fe", "4c", 0.25, 0.25, 0.25], ["Rh", "4d", 0.75, 0.75, 0.75], ["Al", "4b", 0.5, 0.5, 0.5]], "relaxed_in": "r²SCAN", "starting_structure": "a calculated one from the Open Quantum Materials Database"}, "values": {"electronic_permittivity": 32.6, "refractive_index": 5.71, "principal_refractive_indices": [5.708, 5.708, 5.708], "birefringence": 0.0, "reflectance_below_the_gap": 0.493, "electronic_polarisability_Å3_per_formula_unit": 12.9, "electronic_permittivity_tensor": [[32.6, 0, 0], [0, 32.6, 0], [0, 0, 32.6]], "born_charges_e": [{"site": "Zr", "mean": 5.18}, {"site": "Fe", "mean": -3.33}, {"site": "Rh", "mean": -4.48}, {"site": "Al", "mean": 2.63}]}, "ground_state": {"method": "r²SCAN", "program": "dft", "energy_above_hull_meV_per_atom": 93, "magnetic_order": "antiferromagnetic"}, "notes_on_the_results": {"notes": ["Those differ slightly, which adds to the error of any difference between the runs, and can by itself fail a check.", "The field's first k-mesh was too coarse, so HSE06's response is from a finer one.", "Where the gap without exact exchange is narrow or closed, as it is here, HSE06's electronic permittivity can be far off.", "The remaining notes are on the crystal's structure and ground state.", "Calculated moments can open a gap as narrow as this crystal's in one that is really a metal, as r²SCAN's do in TaSe₂, though a real gap may also be wider."]}, "run_times": {"this_property": ["HSE06 single point (8 atoms, 64 k-points, spin-polarised): 21 s on 16 vCPUs (Intel Xeon).", "HSE06 DFPT permittivity and Born charges with their ground state (8 atoms, 64 k-points, spin-polarised): 11 min on 16 vCPUs (Intel Xeon).", "PBEsol+U single point, 9 runs (8 atoms, spin-polarised): from 4 s (49 k-points, light settings) to 21 s (864 k-points) on 4 vCPUs (AMD EPYC), summing to 87 s.", "PBEsol+U search for the lowest filling of the orbitals, 2 runs (8 atoms, 25 k-points, spin-polarised, light settings): 3 to 7 s each on 4 vCPUs (AMD EPYC).", "PBEsol+U single point, 4 runs (8 atoms, 49 k-points, spin-polarised, light settings): 7 to 11 s each on 4 vCPUs (AMD EPYC), summing to 37 s.", "PBEsol+U single point with band energies (8 atoms, 864 k-points, bands at 180 k-points, spin-polarised): 18 s on 16 vCPUs (Intel Xeon).", "HSE06 DFPT permittivity and Born charges with their ground state (8 atoms, 256 k-points, further k-points of its own for the field's response, spin-polarised): 3.1 min on 32 vCPUs (AMD EPYC).", "Together these used 5.0 vCPU-hours."]}}